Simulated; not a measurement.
{"formula": "CaSnS3", "space_group": "Pnma", "property": "band gap under pressure", "method": {"name": "r²SCAN, from cells of slightly less and more volume with the shape and atoms relaxed, at 0 K", "program": "dft", "known_error": "In our tests of r²SCAN on nine mostly stiff crystals without moments, the gap's dE/d ln V was on average 1.0 eV from the measured one and its dE/dP 7 meV per GPa, though a soft crystal's error per GPa can be many times that."}, "notes": ["The slopes leave out spin–orbit coupling, which can change them.", "The remaining notes are on the crystal's structure and ground state.", "The gap in r²SCAN is typically 20 to 30% too narrow, by our tests."], "caution": "Some of these results are doubtful; see the notes after them.", "structure": {"cell": {"a": 8.35, "b": 3.807, "c": 13.662}, "sites": [["Ca", "4c", 0.0592, 0.25, 0.1819], ["Sn", "4c", 0.3222, 0.25, 0.9455], ["S", "4c", 0.2018, 0.25, 0.7815], ["S", "4c", 0.3534, 0.25, 0.5118], ["S", "4c", 0.4838, 0.25, 0.1078]], "relaxed_in": "r²SCAN", "starting_structure": "a calculated one from the Alexandria database"}, "values": {"gap_slope_with_pressure_meV_per_GPa": -51.0, "gap_slope_with_log_volume_eV": 2.69, "least_direct_gap_slope_with_log_volume_eV": 0.19, "hydrostatic_bulk_modulus_GPa": 52.7}, "ground_state": {"method": "r²SCAN", "program": "dft", "energy_above_hull_meV_per_atom": 62, "band_gap_eV": 1.13, "band_gap_with_spin_orbit_eV": 1.13, "magnetic_order": "none"}, "notes_on_the_results": {"notes": ["With 2% less and more volume (steps of 0.02 in ln V), and the shape and atoms relaxed, the pressure changes by +1.10 and −1.01 GPa, which is a bulk modulus of 52.7 GPa. Each 1% of volume changes a by 0.67%, b by 0.21% and c by 0.12%.", "The r²SCAN gap changes by −50 meV when squeezed and by +57 meV when stretched, so dE/d ln V is 2.69 eV and dE/dP is −51.0 meV per GPa.", "The least direct gap changes by −2 meV when squeezed and by +6 meV when stretched, so its dE/d ln V is 0.19 eV and its dE/dP is −3.5 meV per GPa. The two sides differ, so that slope is rough.", "A slope of under 1 eV in the volume is within the method's error, so even its sign is unsure.", "The remaining notes are on the crystal's structure and ground state.", "Learned potentials relaxed some other structures of this formula and put them higher, and DFT didn't calculate them, so one may still be lower."]}, "run_times": {"this_property": ["r²SCAN relaxation in a fixed cell, 8 runs (20 atoms, 84 k-points): from 24 s to 47 s (both of those: 5 steps) on 16 vCPUs (Intel Xeon), summing to 4.2 min.", "r²SCAN single point with band energies, 3 runs (20 atoms, 24 k-points, bands at 30 k-points): 10 to 12 s each on 16 vCPUs (Intel Xeon), summing to 32 s.", "Together these used 75 vCPU-minutes."]}}